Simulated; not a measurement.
{"subject": "A step of wet etching: the Si–O bond of Si(OH)F₂–OSiH₃, attacked in water by H₃O⁺ (hydrolysis), with 2 further water molecules", "context": "The cluster is a free molecule that stands for one site of SiO₂, with no lattice to hold it. The etchant is met in acid baths. Clusters and etchants are crossed systematically, so this needn't be a workable etch, and one step's rate isn't a film's etch rate.", "cluster_smiles": "O[Si:1](F)(F)[O:2][SiH3]", "etchant_smiles": "[OH3+:3]", "numbered_atoms": "1 is the centre, 2 leaves it, and 3 or an atom like it attacks. Protons on N, O, S and halogens are free to move, so the names are of the starting forms.", "total_charge": 1, "method": {"search": "A learned potential (OrbMol-v2), with a correction for the solvent that we fitted to DFT, searched at random for the complexes, intermediates and saddles, with protons passing directly or by way of the other molecules. It kept only paths on which the named etchant breaks the named bond, though a water may bind the centre too, and which leave the cluster's other bonds whole. So an attack by another of the molecules, on another bond or on a capping group may be faster. Most of that search ran on a quicker network that we taught to copy the potential, which then refined the lowest. All structures are closed shells, so no path by way of radicals, or of the solid's own electrons and holes, was searched.", "structures_and_vibrations": "B3LYP-D4 in PySCF, in a C-PCM continuum of water with SMD's radii (but at least 2 Å for metals), then converged the lowest candidates, followed each saddle downhill to both its ends by relaxations in short steps, and gave the vibrations, by differences of its forces. Its basis is def2-SVP on H to F, and def2-TZVP on heavier atoms without the main groups' f functions, with diffuse functions on N, chalcogens and halogens. Every structure, vibration and energy here is from DFT or beyond. ", "energies": "Final energies are single points by PySCF, in the def2-TZVPD basis with density fitting, in SMD's continuum of water at 25 °C, with SMD18's radii for Br and I and at least 2 Å for each metal. Elements past Kr have def2's scalar-relativistic core potentials, and there is no other relativity, no spin–orbit coupling and no counterpoise correction. The second continuum is C-PCM, with 1.2 times the van der Waals radii (1.32 Å for H, and at least 2.4 Å for metals) and no surface tensions. The values in a vacuum are on the same structures. There most ions with two or more negative charges don't bind their last electrons, which only the basis holds in. CCSD(T) is a composite estimate of its basis limit in a vacuum, with ωB97M-V's solvation energy added: Hartree–Fock in quadruple zeta, MP2's correlation extrapolated from triple and quadruple zeta (both by PySCF), and Psi4's DLPNO-CCSD(T) less its local MP2 in triple zeta, with its normal cut-offs, but for a tight one on pairs and looser ones on triples. The bases are jun-cc-pV(n+d)Z for H, B to F and Al to Cl, cc-pwCVnZ for the d block, and aug-cc-pwCVnZ less its highest diffuse shell for the heavier p block, with core potentials from Cu on. The d block's outer cores and the heavier p block's d shells are correlated, and other cores are frozen. On 14 small reactions of ours, the local approximation was 0.014 eV (0.6% of their mean size) from canonical CCSD(T) on average, and at most 0.04 eV (3%), and bound every complex a little too weakly.", "charges_and_bond_orders": "Charges, Wiberg's bond orders (both in intrinsic atomic orbitals) and frontier levels are ωB97M-V's in SMD. Atoms are numbered by their lines in that point's own structure, and angles are in degrees.", "free_energies": "A free energy adds to each method's energy the zero-point and thermal terms of a rigid rotor and harmonic oscillator, with Grimme's free-rotor entropy for soft modes, at 1 mol/L. Each state is the lowest arrangement that was found for it, with no symmetry number or entropy of conformers, so values are for one bond. Changes of conformer and of hydrogen bonds, the moves of protons away from an intermediate's centre or within the reactants' and products' complexes, and a metal's uptake of water are all taken to be fast.", "barriers_and_rates": "The barrier is the largest rise in free energy along the path, from the separate reactants, their complex, or any intermediate that is reached before that rise's top. B3LYP-D4, with estimated thermal terms, judges which minima off the path are so reached. But where such a minimum seemed deep enough to raise the barrier, and its way in lay within about 30 kJ/mol of that top, ωB97M-V at 25 °C settles it for all methods. Every method's barrier is along the path that is lowest by ωB97M-V, which needn't be its own lowest. Rates are Eyring's, with no tunnelling or recrossing. The continuum is that of pure water at 25 °C at every temperature, which is a rough stand-in for a hot or concentrated bath, and its own entropy is counted in the energy. Bringing molecules together costs a gas's entropy here, so a barrier from the separate reactants probably grows too fast with temperature, by roughly 15 kJ/mol in 100 K, and these rates give no reliable activation energy."}, "known_errors": "These calculations missed their check against measurements, in every method. On 31 measured rates of molecules in water, ωB97M-V's barriers are 13 kJ/mol (17%) off on average, which is over a hundredfold in rate. It orders 49 of 53 clearly different pairs of molecules' rates rightly, but its differences are about as far off as the measured ones are large. Against 19 etch rates of Si, Ge and their compounds, each taken as one site's barrier, it's 27 kJ/mol (30%) off, and orders only 16 of 21 clear pairs rightly, so it doesn't predict selectivities. Its 22 activation energies are 30 kJ/mol (51%) too low on average. No molecule tested an oxidation, fluoride's attack on Si, or any bond of Si or Ge but Si–O, and nothing tested HfO₂, ZrO₂, a low-k film or any III–V compound but AlN. For Si–O bonds, ωB97M-V's barriers are 13 kJ/mol (19%) too high on average for four methylsiloxanes with H₃O⁺ and OH⁻, but 30 (30%) too low against six etch rates of silica. H₃O⁺ has to stay beside the bond, and one of its own few waters attacks, so its barrier is probably higher than in a bath. Water's own path also runs in such a bath, so a barrier above water's doesn't mean that this etchant slows the step. In our own tests, three new searches in place of the one, with an earlier and less thorough way of following them up, moved 102 barriers by 4 kJ/mol (6%) on average, 13 of them by over 10, and by at most 26. Converging and vibrating the structures again in a triple-zeta basis on every atom moved 21 smaller cases' barriers by 1.2 kJ/mol (1.4%) on average, and by at most 4. The forces leave out the grid's response. Adding it, on a finer grid, moved 34 structures' free energies by 0.3 kJ/mol on average (0.4% of a typical barrier), and by at most 3.", "separate_reactants": {"about": "The zero of every level is the cluster alone at 1 mol/L, and the etchant together with its waters at 1 mol/L, each in the continuum.", "cluster": {"centre": "Si2", "centre's_charge": 2.09, "centre's_neighbours": [{"atoms": "Si2–O5", "group": "O(Si), which leaves", "length_ang": 1.585, "bond_order": 0.78, "charge": -1.02, "hydrogen_bonds_accepted": 0}, {"atoms": "Si2–O1", "group": "OH", "length_ang": 1.609, "bond_order": 0.79, "charge": -0.91, "hydrogen_bonds_accepted": 0, "angle_from_the_leaving_atom": 111}, {"atoms": "Si2–F3", "group": "F", "length_ang": 1.598, "bond_order": 0.64, "charge": -0.58, "hydrogen_bonds_accepted": 0, "angle_from_the_leaving_atom": 110}, {"atoms": "Si2–F4", "group": "F", "length_ang": 1.598, "bond_order": 0.64, "charge": -0.58, "hydrogen_bonds_accepted": 0, "angle_from_the_leaving_atom": 110}], "highest_filled_eV": -11.554, "lowest_empty_eV": 0.622, "imaginary_modes_counted_as_real_per_cm": ["61i"]}, "etchant_with_its_waters": {"molecules": "H₃O⁺ + 2 H₂O", "highest_filled_eV": -12.399}}, "mechanism": "associative: the centre takes a new group, and the bond breaks afterwards", "lowest_path_found": [{"point": "the reactants' complex", "molecules": "Si₂H₄O₂F₂ + H₃O⁺ + 2 H₂O", "energy_without_thermal_terms_by_ωB97M-V_kJ_per_mol": -27.3, "centre": "Si2", "centre's_charge": 2.08, "centre's_neighbours": [{"atoms": "Si2–O5", "group": "O(Si), which leaves", "length_ang": 1.59, "bond_order": 0.78, "charge": -1.02, "hydrogen_bonds_accepted": 0}, {"atoms": "Si2–O1", "group": "OH", "length_ang": 1.607, "bond_order": 0.79, "charge": -0.9, "hydrogen_bonds_accepted": 1, "angle_from_the_leaving_atom": 116}, {"atoms": "Si2–F3", "group": "F", "length_ang": 1.598, "bond_order": 0.64, "charge": -0.58, "hydrogen_bonds_accepted": 0, "angle_from_the_leaving_atom": 109}, {"atoms": "Si2–F4", "group": "F", "length_ang": 1.595, "bond_order": 0.64, "charge": -0.58, "hydrogen_bonds_accepted": 0, "angle_from_the_leaving_atom": 110}], "imaginary_modes_counted_as_real_per_cm": ["22i"]}, {"point": "saddle 1", "what": "Between the two ends of its descents, Si2–O9 forms.", "unstable_mode_per_cm": "140i", "that_mode_mostly_changes": ["Si2–O9"], "free_energy_at_25_C_kJ_per_mol": {"ωB97M-V": 55.6, "PBE0-D3(BJ)": 59.3, "r²SCAN-D4": 56.7, "LC-ωPBE-D3(BJ)": 60.9, "CCSD(T)": 60.9, "ωB97M-V in C-PCM": 64.4}, "energy_without_thermal_terms_by_ωB97M-V_kJ_per_mol": -8.3, "centre": "Si2", "centre's_charge": 2.04, "centre's_neighbours": [{"atoms": "Si2–O5", "group": "O(Si), which leaves", "length_ang": 1.601, "bond_order": 0.76, "charge": -1.02, "hydrogen_bonds_accepted": 0}, {"atoms": "Si2–O1", "group": "OH", "length_ang": 1.65, "bond_order": 0.7, "charge": -0.85, "hydrogen_bonds_accepted": 1, "angle_from_the_leaving_atom": 119}, {"atoms": "Si2–F3", "group": "F", "length_ang": 1.603, "bond_order": 0.64, "charge": -0.57, "hydrogen_bonds_accepted": 0, "angle_from_the_leaving_atom": 118}, {"atoms": "Si2–F4", "group": "F", "length_ang": 1.631, "bond_order": 0.59, "charge": -0.6, "hydrogen_bonds_accepted": 0, "angle_from_the_leaving_atom": 101}, {"atoms": "Si2–O9", "group": "OH₂", "length_ang": 2.302, "bond_order": 0.2, "charge": -0.73, "hydrogen_bonds_accepted": 0, "angle_from_the_leaving_atom": 83}]}, {"point": "intermediate 1", "what": "an adduct", "molecules": "Si₂H₆O₃F₂ + H₃O⁺ + H₂O", "free_energy_at_25_C_kJ_per_mol": {"PBE0-D3(BJ)": 52.7, "r²SCAN-D4": 49.3, "LC-ωPBE-D3(BJ)": 52.8, "CCSD(T)": 56.1, "ωB97M-V in C-PCM": 62.6}, "energy_without_thermal_terms_by_ωB97M-V_kJ_per_mol": -17.4, "centre": "Si2", "centre's_charge": 2.0, "centre's_neighbours": [{"atoms": "Si2–O5", "group": "O(Si), which leaves", "length_ang": 1.629, "bond_order": 0.72, "charge": -1.03, "hydrogen_bonds_accepted": 0}, {"atoms": "Si2–O1", "group": "OH", "length_ang": 1.673, "bond_order": 0.67, "charge": -0.84, "hydrogen_bonds_accepted": 1, "angle_from_the_leaving_atom": 120}, {"atoms": "Si2–F3", "group": "F", "length_ang": 1.62, "bond_order": 0.62, "charge": -0.59, "hydrogen_bonds_accepted": 0, "angle_from_the_leaving_atom": 121}, {"atoms": "Si2–F4", "group": "F", "length_ang": 1.67, "bond_order": 0.55, "charge": -0.62, "hydrogen_bonds_accepted": 0, "angle_from_the_leaving_atom": 96}, {"atoms": "Si2–O9", "group": "OH₂", "length_ang": 1.921, "bond_order": 0.38, "charge": -0.69, "hydrogen_bonds_accepted": 0, "angle_from_the_leaving_atom": 86}]}, {"point": "saddle 2", "what": "Between the two ends of its descents, H14 moves from O7 to O5.", "unstable_mode_per_cm": "160i", "that_mode_mostly_changes": ["O7–H14", "O5–H14"], "free_energy_at_25_C_kJ_per_mol": {"ωB97M-V": 76.6, "PBE0-D3(BJ)": 75.9, "r²SCAN-D4": 70.1, "LC-ωPBE-D3(BJ)": 75.2, "CCSD(T)": 84.0, "ωB97M-V in C-PCM": 85.3}, "energy_without_thermal_terms_by_ωB97M-V_kJ_per_mol": 16.8, "centre": "Si2", "centre's_charge": 2.01, "centre's_neighbours": [{"atoms": "Si2–O5", "group": "OH(Si), which leaves", "length_ang": 1.801, "bond_order": 0.47, "charge": -0.89, "hydrogen_bonds_accepted": 0}, {"atoms": "Si2–O1", "group": "OH", "length_ang": 1.638, "bond_order": 0.77, "charge": -0.9, "hydrogen_bonds_accepted": 0, "angle_from_the_leaving_atom": 90}, {"atoms": "Si2–F3", "group": "F", "length_ang": 1.627, "bond_order": 0.6, "charge": -0.58, "hydrogen_bonds_accepted": 0, "angle_from_the_leaving_atom": 88}, {"atoms": "Si2–F4", "group": "F", "length_ang": 1.666, "bond_order": 0.56, "charge": -0.62, "hydrogen_bonds_accepted": 0, "angle_from_the_leaving_atom": 173}, {"atoms": "Si2–O8", "group": "OH₂", "length_ang": 1.742, "bond_order": 0.54, "charge": -0.7, "hydrogen_bonds_accepted": 0, "angle_from_the_leaving_atom": 86}], "other_changing_bonds": [{"atoms": "O5–H14", "length_ang": 1.135, "bond_order": 0.48}, {"atoms": "O7–H14", "length_ang": 1.295, "bond_order": 0.34}]}, {"point": "intermediate 2", "what": "an adduct", "molecules": "Si₂H₇O₃F₂⁺ + 2 H₂O", "free_energy_at_25_C_kJ_per_mol": {"ωB97M-V": 70.9, "PBE0-D3(BJ)": 71.0, "r²SCAN-D4": 66.3, "LC-ωPBE-D3(BJ)": 69.4, "CCSD(T)": 77.9, "ωB97M-V in C-PCM": 77.1}, "energy_without_thermal_terms_by_ωB97M-V_kJ_per_mol": 13.4, "centre": "Si2", "centre's_charge": 2.01, "centre's_neighbours": [{"atoms": "Si2–O5", "group": "OH(Si), which leaves", "length_ang": 1.821, "bond_order": 0.44, "charge": -0.86, "hydrogen_bonds_accepted": 0}, {"atoms": "Si2–O1", "group": "OH", "length_ang": 1.639, "bond_order": 0.75, "charge": -0.89, "hydrogen_bonds_accepted": 0, "angle_from_the_leaving_atom": 87}, {"atoms": "Si2–F3", "group": "F", "length_ang": 1.618, "bond_order": 0.62, "charge": -0.58, "hydrogen_bonds_accepted": 0, "angle_from_the_leaving_atom": 89}, {"atoms": "Si2–F4", "group": "F", "length_ang": 1.664, "bond_order": 0.56, "charge": -0.62, "hydrogen_bonds_accepted": 0, "angle_from_the_leaving_atom": 175}, {"atoms": "Si2–O8", "group": "OH₂", "length_ang": 1.728, "bond_order": 0.56, "charge": -0.72, "hydrogen_bonds_accepted": 0, "angle_from_the_leaving_atom": 86}], "imaginary_modes_counted_as_real_per_cm": ["26i"]}, {"point": "saddle 3", "what": "Between the two ends of its descents, H17 moves from O8 to O9.", "unstable_mode_per_cm": "189i", "that_mode_mostly_changes": ["O9–H17", "O8–H17"], "free_energy_at_25_C_kJ_per_mol": {"ωB97M-V": 74.3, "PBE0-D3(BJ)": 74.2, "r²SCAN-D4": 68.4, "LC-ωPBE-D3(BJ)": 72.9, "CCSD(T)": 81.8, "ωB97M-V in C-PCM": 84.0}, "energy_without_thermal_terms_by_ωB97M-V_kJ_per_mol": 16.5, "centre": "Si2", "centre's_charge": 2.01, "centre's_neighbours": [{"atoms": "Si2–O5", "group": "OH(Si), which leaves", "length_ang": 1.83, "bond_order": 0.44, "charge": -0.86, "hydrogen_bonds_accepted": 0}, {"atoms": "Si2–O1", "group": "OH", "length_ang": 1.638, "bond_order": 0.77, "charge": -0.91, "hydrogen_bonds_accepted": 0, "angle_from_the_leaving_atom": 89}, {"atoms": "Si2–F3", "group": "F", "length_ang": 1.627, "bond_order": 0.6, "charge": -0.58, "hydrogen_bonds_accepted": 0, "angle_from_the_leaving_atom": 87}, {"atoms": "Si2–F4", "group": "F", "length_ang": 1.665, "bond_order": 0.56, "charge": -0.62, "hydrogen_bonds_accepted": 0, "angle_from_the_leaving_atom": 175}, {"atoms": "Si2–O8", "group": "OH₂", "length_ang": 1.719, "bond_order": 0.57, "charge": -0.74, "hydrogen_bonds_accepted": 0, "angle_from_the_leaving_atom": 86}], "other_changing_bonds": [{"atoms": "O8–H17", "length_ang": 1.149, "bond_order": 0.47}, {"atoms": "O9–H17", "length_ang": 1.273, "bond_order": 0.35}]}, {"point": "intermediate 3", "what": "an adduct", "molecules": "Si₂H₆O₃F₂ + H₃O⁺ + H₂O", "free_energy_at_25_C_kJ_per_mol": {"ωB97M-V": 67.7, "PBE0-D3(BJ)": 70.6, "r²SCAN-D4": 68.2, "LC-ωPBE-D3(BJ)": 69.5, "CCSD(T)": 74.3, "ωB97M-V in C-PCM": 78.4}, "energy_without_thermal_terms_by_ωB97M-V_kJ_per_mol": -2.7, "centre": "Si2", "centre's_charge": 2.0, "centre's_neighbours": [{"atoms": "Si2–O5", "group": "OH(Si), which leaves", "length_ang": 1.902, "bond_order": 0.38, "charge": -0.83, "hydrogen_bonds_accepted": 0}, {"atoms": "Si2–O1", "group": "OH", "length_ang": 1.644, "bond_order": 0.73, "charge": -0.9, "hydrogen_bonds_accepted": 0, "angle_from_the_leaving_atom": 84}, {"atoms": "Si2–F3", "group": "F", "length_ang": 1.622, "bond_order": 0.61, "charge": -0.59, "hydrogen_bonds_accepted": 0, "angle_from_the_leaving_atom": 87}, {"atoms": "Si2–F4", "group": "F", "length_ang": 1.668, "bond_order": 0.56, "charge": -0.62, "hydrogen_bonds_accepted": 0, "angle_from_the_leaving_atom": 179}, {"atoms": "Si2–O7", "group": "OH", "length_ang": 1.674, "bond_order": 0.67, "charge": -0.84, "hydrogen_bonds_accepted": 1, "angle_from_the_leaving_atom": 87}]}, {"point": "saddle 4", "what": "Between the two ends of its descents, Si2–O5 breaks.", "unstable_mode_per_cm": "110i", "that_mode_mostly_changes": ["Si2–O5"], "free_energy_at_25_C_kJ_per_mol": {"ωB97M-V": 69.5, "PBE0-D3(BJ)": 73.2, "r²SCAN-D4": 69.8, "LC-ωPBE-D3(BJ)": 74.6, "CCSD(T)": 75.3, "ωB97M-V in C-PCM": 80.9}, "energy_without_thermal_terms_by_ωB97M-V_kJ_per_mol": 5.2, "centre": "Si2", "centre's_charge": 2.03, "centre's_neighbours": [{"atoms": "Si2–O5", "group": "OH(Si), which leaves", "length_ang": 2.277, "bond_order": 0.21, "charge": -0.86, "hydrogen_bonds_accepted": 0}, {"atoms": "Si2–O1", "group": "OH", "length_ang": 1.62, "bond_order": 0.79, "charge": -0.9, "hydrogen_bonds_accepted": 0, "angle_from_the_leaving_atom": 83}, {"atoms": "Si2–F3", "group": "F", "length_ang": 1.607, "bond_order": 0.62, "charge": -0.57, "hydrogen_bonds_accepted": 0, "angle_from_the_leaving_atom": 79}, {"atoms": "Si2–F4", "group": "F", "length_ang": 1.626, "bond_order": 0.6, "charge": -0.6, "hydrogen_bonds_accepted": 0, "angle_from_the_leaving_atom": 177}, {"atoms": "Si2–O8", "group": "OH", "length_ang": 1.65, "bond_order": 0.7, "charge": -0.85, "hydrogen_bonds_accepted": 1, "angle_from_the_leaving_atom": 81}], "other_imaginary_modes_counted_as_real_per_cm": ["10i"]}, {"point": "the products' complex", "molecules": "SiH₂O₂F₂ + SiH₄O + H₃O⁺ + H₂O", "energy_without_thermal_terms_by_ωB97M-V_kJ_per_mol": -7.9, "centre": "Si2", "centre's_charge": 2.09, "centre's_neighbours": [{"atoms": "Si2–O5", "group": "OH(Si), which leaves", "length_ang": 3.824, "bond_order": 0, "charge": -0.85, "hydrogen_bonds_accepted": 1}, {"atoms": "Si2–O1", "group": "OH", "length_ang": 1.593, "bond_order": 0.83, "charge": -0.92, "hydrogen_bonds_accepted": 0}, {"atoms": "Si2–F3", "group": "F", "length_ang": 1.598, "bond_order": 0.64, "charge": -0.58, "hydrogen_bonds_accepted": 0}, {"atoms": "Si2–F4", "group": "F", "length_ang": 1.594, "bond_order": 0.64, "charge": -0.58, "hydrogen_bonds_accepted": 0}, {"atoms": "Si2–O8", "group": "OH", "length_ang": 1.622, "bond_order": 0.74, "charge": -0.88, "hydrogen_bonds_accepted": 1}], "imaginary_modes_counted_as_real_per_cm": ["20i"]}], "barrier": {"range_over_the_methods_kJ_per_mol": 15.2, "that_range_as_percent_of_ωB97M-V's_barrier": 20, "by_ωB97M-V_it_runs": "from the separate reactants to saddle 2", "its_parts_by_ωB97M-V_kJ_per_mol": {"energy_in_a_vacuum": 33.2, "the_continuum": -16.4, "zero_point_energy": 4.4, "thermal_enthalpy": -4.7, "minus_T_times_entropy": 60.1}, "the_same_rise_by_the_structures'_B3LYP-D4_kJ_per_mol": 82.4}, "rates": [{"celsius": 25, "barrier_by_ωB97M-V_kJ_per_mol": 76.6, "log10_of_the_rate_per_second_with_1_mol_per_L_of_etchant": {"ωB97M-V": -0.6, "PBE0-D3(BJ)": -0.5, "r²SCAN-D4": 0.5, "LC-ωPBE-D3(BJ)": -0.4, "CCSD(T)": -1.9, "ωB97M-V in C-PCM": -2.2}, "log10_of_the_dilute_rate_constant_from_the_separate_reactants_by_ωB97M-V_L_per_mol_s": -0.6}, {"celsius": 80, "barrier_by_ωB97M-V_kJ_per_mol": 87.2, "log10_of_the_rate_per_second_with_1_mol_per_L_of_etchant": {"ωB97M-V": 0.0, "PBE0-D3(BJ)": 0.1, "r²SCAN-D4": 0.9, "LC-ωPBE-D3(BJ)": 0.2, "CCSD(T)": -1.1, "ωB97M-V in C-PCM": -1.3}}, {"celsius": 160, "barrier_by_ωB97M-V_kJ_per_mol": 102.5, "log10_of_the_rate_per_second_with_1_mol_per_L_of_etchant": {"ωB97M-V": 0.6, "PBE0-D3(BJ)": 0.7, "r²SCAN-D4": 1.4, "LC-ωPBE-D3(BJ)": 0.8, "CCSD(T)": -0.3, "ωB97M-V in C-PCM": -0.5}}], "net_reaction": {"about": "That bond's reaction with the neutral reagent, between separate molecules in the continuum with no explicit water, each at 1 mol/L but for water, which is pure. Against eight measured equilibria, ωB97M-V's net reactions are 28 kJ/mol (109%) too favourable for the four in which HF replaces a borate's OH, and 6 (47%) off on average for the rest.", "smiles": "O + O[Si](F)(F)O[SiH3] >> O[SiH3] + O[Si](O)(F)F", "free_energy_at_25_C_kJ_per_mol": {"ωB97M-V": 1.2, "PBE0-D3(BJ)": 1.5, "r²SCAN-D4": 0.1, "LC-ωPBE-D3(BJ)": 3.1, "CCSD(T)": 3.9, "ωB97M-V in C-PCM": 1.9}, "energy_without_thermal_terms_by_ωB97M-V_kJ_per_mol": 16.8}, "other_saddles_or_held_points": {"about": "These are the structures' own B3LYP-D4 energies, with no thermal terms, above the reactants' complex. None is on the paths above.", "list": [{"between": ["the products' complex", "intermediate 2"], "is_a_saddle": true, "energy_kJ_per_mol": 66.3, "changing_bonds_ang": ["Si–O 2.09", "O–H 1.23", "O–H 1.19"]}]}, "starts_in_the_search": 10305, "series": ["Si–OSiH₃, with OH or F on the centre, in which what changes is the number of F groups on the centre", "Si(OH)F₂–OSiH₃ with each etchant"], "structures_ang": {"the separate cluster": ["O -1.799 0.250 1.042", "Si -0.204 0.268 1.256", "F 0.288 1.692 1.790", "F 0.234 -0.749 2.408", "O 0.548 -0.094 -0.092", "Si 0.784 -0.392 -1.704", "H -2.414 0.453 1.764", "H -0.520 -0.711 -2.328", "H 1.712 -1.537 -1.819", "H 1.371 0.819 -2.318"], "the reactants' complex": ["O -1.209 0.444 -0.028", "Si -2.001 -0.899 0.362", "F -3.290 -1.078 -0.564", "F -2.596 -0.678 1.826", "O -1.147 -2.239 0.306", "Si 0.188 -3.211 0.177", "O -0.063 2.416 1.519", "O 1.939 2.259 0.075", "O 0.963 0.493 -1.574", "H -0.651 1.762 1.073", "H 0.583 -3.643 1.535", "H 1.279 -2.439 -0.461", "H -0.181 -4.376 -0.655", "H -0.523 3.271 1.465", "H 1.083 2.401 0.719", "H -0.443 0.428 -0.669", "H 1.649 1.595 -0.636", "H 2.145 3.101 -0.370", "H 1.429 -0.361 -1.597", "H 0.844 0.756 -2.502"], "saddle 1": ["O -1.327 -0.431 -1.456", "Si 0.155 0.088 -1.960", "F 1.092 -1.019 -2.642", "F -0.297 0.851 -3.329", "O 0.871 1.281 -1.165", "Si 1.974 1.825 -0.058", "O -2.362 -0.415 0.909", "O -0.287 -0.575 2.343", "O 0.847 -1.155 -0.150", "H -2.058 -0.246 -2.072", "H 2.167 3.268 -0.320", "H 1.443 1.625 1.308", "H 3.252 1.098 -0.226", "H -1.571 -0.484 1.576", "H -2.939 -1.193 1.029", "H -1.963 -0.456 -0.030", "H -0.278 -1.218 3.072", "H 0.027 0.266 2.718", "H 0.783 -2.112 -0.294", "H 0.470 -0.997 0.744"], "intermediate 1": ["O -1.747 -0.485 0.012", "Si -1.072 0.840 0.777", "F -1.558 1.147 2.291", "F -2.169 1.918 0.126", "O 0.261 1.550 0.166", "Si 0.660 2.783 -0.864", "O -0.433 -2.418 -0.995", "O 1.832 -1.639 -0.065", "O 0.145 -0.388 1.613", "H -2.525 -0.285 -0.536", "H 0.253 4.085 -0.283", "H -0.002 2.589 -2.175", "H 2.130 2.744 -1.030", "H 0.525 -2.219 -0.691", "H -0.703 -3.275 -0.617", "H -1.019 -1.675 -0.577", "H 2.452 -2.292 0.302", "H 2.353 -1.081 -0.668", "H -0.230 -1.088 2.175", "H 0.845 -0.811 1.042"], "saddle 2": ["O 1.593 -1.788 -0.659", "Si 0.610 -0.705 -1.397", "F -0.638 -1.156 -2.339", "F 1.585 -0.456 -2.725", "O -0.511 -0.778 0.010", "Si -2.206 -0.942 0.001", "O 0.440 -0.326 2.195", "O 0.756 0.996 -1.050", "O 0.199 2.192 1.047", "H 0.536 0.650 2.131", "H -2.564 -2.285 -0.494", "H -2.782 0.123 -0.843", "H -2.591 -0.773 1.417", "H -0.038 -0.626 1.030", "H 2.420 -1.988 -1.124", "H 1.337 -0.687 2.305", "H 0.479 1.523 -0.156", "H 1.340 1.541 -1.608", "H -0.721 2.505 1.092", "H 0.755 2.982 1.165"], "intermediate 2": ["O -0.508 -1.187 -2.231", "Si 0.759 -0.759 -1.284", "F 1.660 -1.850 -0.497", "F 1.855 -0.620 -2.528", "O -0.415 -0.764 0.108", "Si -2.116 -0.928 0.042", "O 0.496 -0.349 2.365", "O 1.099 0.878 -0.847", "O 0.356 2.184 1.082", "H 1.366 -0.753 2.520", "H -2.523 -0.733 1.449", "H -2.469 -2.281 -0.423", "H -2.670 0.131 -0.820", "H 0.006 -0.637 1.092", "H -0.354 -1.249 -3.186", "H 0.650 0.616 2.316", "H 0.736 1.473 0.007", "H 1.771 1.364 -1.357", "H 0.874 3.003 1.172", "H -0.575 2.460 1.019"], "saddle 3": ["O 1.685 -1.802 -0.664", "Si 0.727 -0.704 -1.411", "F -0.537 -1.155 -2.331", "F 1.700 -0.487 -2.744", "O -0.416 -0.788 0.016", "Si -2.115 -0.967 0.008", "O 0.673 -0.281 2.180", "O 0.859 0.974 -1.056", "O 0.105 2.223 0.876", "H 0.220 -0.642 2.960", "H -2.453 -2.309 -0.498", "H -2.692 0.101 -0.829", "H -2.494 -0.809 1.427", "H 0.039 -0.623 0.975", "H 2.513 -2.014 -1.124", "H 0.557 0.688 2.223", "H 0.478 1.571 -0.152", "H 1.434 1.517 -1.623", "H -0.846 2.426 0.834", "H 0.565 3.080 0.931"], "intermediate 3": ["O -1.432 2.228 0.162", "Si -0.133 1.617 -0.639", "F -0.291 1.043 -2.147", "F 0.456 3.089 -1.158", "O -0.821 -0.055 -0.051", "Si -2.024 -0.313 1.140", "O 1.288 1.196 0.140", "O 0.450 -2.214 -0.895", "O 2.137 -1.115 0.718", "H -1.510 3.193 0.202", "H -1.630 0.385 2.376", "H -1.999 -1.780 1.327", "H -3.334 0.125 0.629", "H 2.008 1.843 0.062", "H 1.831 -0.140 0.520", "H -0.403 -0.882 -0.444", "H 0.686 -2.258 -1.837", "H 0.044 -3.070 -0.675", "H 3.082 -1.198 0.490", "H 1.596 -1.695 0.081"], "saddle 4": ["O 1.209 -1.844 1.276", "Si 0.220 -2.048 0.010", "F 0.882 -2.234 -1.442", "F -0.199 -3.595 0.277", "O 0.835 0.090 -0.474", "Si 1.219 0.657 -2.009", "O -2.100 1.001 0.564", "O -1.281 -1.363 -0.025", "O 0.111 1.949 1.389", "H 1.707 -1.016 1.343", "H 1.294 2.133 -1.920", "H 0.161 0.248 -2.958", "H 2.523 0.093 -2.418", "H -1.284 1.475 0.976", "H 0.662 0.771 0.224", "H -2.797 0.926 1.243", "H -1.790 0.057 0.315", "H -2.025 -1.978 0.097", "H 0.312 2.883 1.210", "H 0.341 1.795 2.321"], "the products' complex": ["O 1.441 -1.240 1.057", "Si 1.558 -1.953 -0.363", "F 3.017 -1.838 -1.004", "F 1.333 -3.515 -0.137", "O -1.512 0.309 -0.653", "Si -2.979 -0.314 -0.137", "O -0.296 2.342 0.188", "O 0.469 -1.369 -1.414", "O 1.780 1.405 1.378", "H 1.580 -0.263 1.183", "H -3.724 0.841 0.404", "H -2.757 -1.339 0.909", "H -3.696 -0.917 -1.285", "H -0.817 1.514 -0.175", "H -0.033 2.899 -0.568", "H 0.556 2.011 0.656", "H -0.819 -0.313 -0.991", "H 0.458 -1.626 -2.351", "H 2.620 1.704 0.988", "H 1.821 1.662 2.315"]}, "run_times": ["search by a learned potential (OrbMol-v2) plus a model of solvation, 2 runs (10 to 20 atoms): 163 to 1,206 s each on 16 vCPUs (AMD EPYC).", "convergence of saddles, with the descents to their ends, by B3LYP-D4 in C-PCM water, in PySCF, 5 runs (20 atoms): 400 to 1,504 s each on 8 vCPUs (AMD EPYC, Intel Xeon).", "relaxation of the lowest candidates by B3LYP-D4 in C-PCM water, in PySCF, 5 runs (20 atoms): 209 to 501 s each on 8 vCPUs (AMD EPYC, Intel Xeon).", "vibrations by B3LYP-D4 in C-PCM water, in PySCF, 9 runs (20 atoms): 268 to 549 s each on 16 vCPUs (AMD EPYC, Intel Xeon).", "def2-TZVPD single points in PySCF, in four functionals in SMD water, and in ωB97M-V also in C-PCM and a vacuum, 15 runs (3 to 20 atoms): 18 to 532 s each on 4 vCPUs (AMD EPYC, Intel Xeon).", "search by a learned potential (OrbMol-v2) plus a model of solvation, 4 runs (3 to 10 atoms): 10 to 237 s each on 4 vCPUs (AMD EPYC, Intel Xeon).", "relaxation of the lowest candidates by B3LYP-D4 in C-PCM water, in PySCF, 5 runs (3 to 10 atoms): 17 to 294 s each on 4 vCPUs (AMD EPYC, Intel Xeon).", "vibrations by B3LYP-D4 in C-PCM water, in PySCF, 5 runs (3 to 10 atoms): 7 to 150 s each on 4 vCPUs (AMD EPYC, Intel Xeon)."]}